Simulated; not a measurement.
{"formula": "V5Al2", "space_group": "C2/m", "property": "plasma frequency and Fermi velocity", "method": {"name": "r²SCAN", "program": "The DFT code and BoltzTraP2 26.3.1", "known_error": "In our tests on 28 metals, its plasma frequencies missed the measured ones by 13% in the median and were mostly too high, most of all in the magnets Fe and FeSn, at 1.7 and 2.6 times the measured."}, "notes": ["BoltzTraP2 interpolated the bands from 578 irreducible k-points. The sums over the Fermi surface are at 300 K, without spin–orbit coupling. The plasma frequency is Drude's, unscreened. All electrons are taken to have one mean free path λ, which isn't calculated. Correlations that make electrons heavier are left out.", "These are the figures of the magnetic order that is given, and can change much with that order.", "The remaining notes are on the crystal's structure and ground state.", "r²SCAN can give a metal moments that are too large, or that the real one lacks, and can choose the wrong order."], "values": {"plasma_frequency_eV": 1.68, "rms_fermi_velocity_1e5_m_per_s": 1.68, "resistivity_times_mean_free_path_1e-16_ohm_m2": 31.4, "lowest_plasma_frequency_eV": 1.21, "highest_plasma_frequency_eV": 2.29, "resistivity_times_mean_free_path_along_best_axis_1e-16_ohm_m2": 17.5, "resistivity_times_mean_free_path_along_worst_axis_1e-16_ohm_m2": 58.5}, "structure": {"cell": {"a": 9.171, "b": 3.224, "c": 6.75, "beta": 97.73}, "sites": [["V", "2a", 0, 0, 0], ["V", "4i", 0.1469, 0, 0.4209], ["V", "4i", 0.3057, 0, 0.8679], ["Al", "4i", 0.4182, 0, 0.284]], "relaxed_in": "r²SCAN", "starting_structure": "a calculated one from the Alexandria database"}, "ground_state": {"method": "r²SCAN", "program": "dft", "energy_above_hull_meV_per_atom": 88, "magnetic_order": "antiferromagnetic"}, "notes_on_the_results": {"notes": ["The plasma frequency is 2.29 eV along b, 1.30 at 10° from [10−1] and 1.21 at 7° from [101], with a root mean square of 1.68. On their own k-mesh, these sums have 0.54 states per eV and atom at the Fermi level.", "The resistivity times λ is 17.5 × 10⁻¹⁶ Ω m² along b, 46.7 at 14° from [10−1] and 58.5 at 4° from [101], with a harmonic mean of 31.4."]}, "run_times": {"this_property": ["r²SCAN single point with band energies, 3 runs (7 atoms, 960 k-points, spin-polarised): from 28 s (bands at 208 k-points) to 41 s (bands at 578 k-points) on 16 vCPUs (AMD EPYC), summing to 97 s.", "BoltzTraP2, band interpolation and Boltzmann transport, 2 runs (7 atoms, 12 bands): 6 s (208 irreducible k-points) and 6 s (578 irreducible k-points) on 4 vCPUs (AMD EPYC).", "Together these used 27 vCPU-minutes."]}}